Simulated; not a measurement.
{"formula": "Sr2CuFeO3S", "space_group": "P4/nmm", "property": "altermagnetism and spin splitting", "method": {"name": "r²SCAN", "program": "dft", "known_error": "Its classing of a given order agreed with a second analysis for all 137 antiferromagnets in our tests, so it is as sure as the calculated order and structure."}, "notes": ["In the calculated order, spins are opposed in all of the Fe–Fe pairs at 3.88 Å and in none at 5.49 Å. The real crystal's pattern can be another.", "The remaining notes are on the crystal's structure and ground state.", "r²SCAN can choose the wrong magnetic order, or give one to a crystal that really has none."], "caution": "The crystal's structure or ground state is in some doubt; see the notes after the results.", "structure": {"origin_choice": 2, "cell": {"a": 3.883, "c": 15.687}, "sites": [["Sr", "2c", 0.25, 0.25, 0.1841], ["Sr", "2c", 0.25, 0.25, 0.4117], ["Cu", "2a", 0.75, 0.25, 0], ["Fe", "2c", 0.25, 0.25, 0.6898], ["O", "2c", 0.25, 0.25, 0.5688], ["O", "4f", 0.75, 0.25, 0.2883], ["S", "2c", 0.25, 0.25, 0.9102]], "relaxed_in": "r²SCAN", "starting_structure": "a calculated one from the Materials Project"}, "values": {"is_altermagnet": false, "largest_spin_moment_within_a_sphere_μB": 3.61}, "measured": ["Measured: ordered moment 3.42 μB (for Fe, 1.5 K, neutron powder diffraction)."], "ground_state": {"method": "r²SCAN", "program": "dft", "energy_above_hull_meV_per_atom": 0, "magnetic_order": "antiferromagnetic"}, "notes_on_the_results": {"notes": ["It isn't an altermagnet, since a translation takes one spin's atoms to the other's, which makes the two spins' bands the same at every k-point. None of the orders that were searched is one.", "The remaining notes are on the crystal's structure and ground state.", "Without a U, the gap in r²SCAN of a compound with moments on an open d shell can be several times too narrow."]}}